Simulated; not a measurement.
{"formula": "NiTe2", "space_group": "Pa-3", "property": "phonon spectrum", "method": {"name": "harmonic phonons by finite displacements in r²SCAN", "program": "The DFT code for the forces and phonopy 4.13 for the interpolation, with our own scripts for the force constants and sums", "known_error": "In our tests on crystals that r²SCAN makes magnetic metals, the highest optical frequency at Γ, without any longitudinal shift, was typically 4% from the measured one and at worst 19% (12 crystals), but it gave a stable ferromagnet (hcp Co) a large imaginary mode in two programs."}, "notes": ["The force constants are from frozen waves at 8 distinct wavevectors, on a superlattice that is at least 12 Å across.", "Its magnetic state has less symmetry than its space group, as has any distortion that comes with it, which can split modes, and where it makes two kinds of one named point, the softer is listed.", "The electrons are smeared by 0.15 eV, which weakens any anomaly that comes from the Fermi surface.", "The sums over the modes are given whether or not the crystal survives to each temperature, and leave out anharmonicity, thermal expansion, the electrons' part and the spins' part.", "The k-points can move a metal's low modes far: in our tests a denser mesh raised one by half in one metal, and made a large imaginary one real in another.", "The spectrum is that of this magnetic state, and weak moments that the real metal lacks could hide an instability.", "An instability that the Fermi surface causes between the calculated wavevectors could be missed, as could a weak one to a uniform strain.", "The Debye temperature is that of a Debye spectrum with the same mean frequency, and can lie far from the usual one, which rests on the sound waves.", "The dispersion's lines are in the reciprocal axes of the conventional cell, and run from Γ up to the wave that doubles the primitive cell. A point with * is interpolated, which is least sure for the lowest branches, and can make a real mode imaginary. The moments make some equivalent directions unlike. Each line is only one of those, and its indices don't say which.", "The values leave out spin–orbit coupling.", "The remaining notes are on the crystal's structure and ground state.", "A real form can lie above another if it is made at high pressure or temperature. DFT can also misrank two forms, as r²SCAN puts rutile above anatase, and hcp Co above bcc."], "caution": "Some of these results are doubtful; see the notes after them.", "values": {"has_imaginary_modes": false, "highest_frequency_cm-1": 176, "optical_frequencies_at_gamma_cm-1": [78, 80, 80, 88, 90, 93, 104, 105, 106, 108, 108, 116, 118, 120, 121, 121, 124, 125, 143, 147, 148, 149, 157, 158, 158, 158, 158, 162, 163, 165, 174, 174, 176], "frequencies_at_zone_boundary_cm-1": {"X": [53, 53, 56, 56, 86, 86, 90, 90, 95, 95, 99, 99, 102, 102, 104, 104, 117, 117, 131, 131, 143, 143, 151, 151, 156, 156, 159, 159, 160, 160, 160, 160, 170, 170, 173, 173], "M": [74, 74, 74, 74, 81, 81, 81, 81, 92, 92, 92, 92, 107, 107, 107, 107, 119, 119, 119, 119, 147, 147, 147, 147, 156, 156, 156, 156, 161, 161, 161, 161, 168, 168, 168, 168], "R": [81, 81, 81, 81, 86, 86, 86, 86, 92, 92, 92, 92, 97, 97, 97, 97, 124, 124, 124, 124, 142, 142, 142, 142, 151, 151, 151, 151, 161, 161, 161, 161, 168, 168, 168, 168]}, "dispersion_cm-1": {"(ζ, 0, 0)": {"ζ = 0": [0, 0, 0, 78, 80, 80, 88, 90, 93, 104, 105, 106, 108, 108, 116, 118, 120, 121, 121, 124, 125, 143, 147, 148, 149, 157, 158, 158, 158, 158, 162, 163, 165, 174, 174, 176], "ζ = 1/4*": [29, 29, 51, 73, 77, 82, 87, 89, 93, 100, 102, 103, 104, 108, 109, 115, 118, 119, 125, 130, 132, 146, 147, 151, 153, 155, 157, 157, 157, 158, 161, 165, 165, 173, 173, 173], "ζ = 1/2": [55, 55, 56, 56, 88, 88, 89, 89, 95, 95, 100, 100, 100, 100, 105, 105, 118, 118, 131, 131, 142, 142, 152, 152, 153, 153, 156, 156, 158, 158, 163, 163, 169, 169, 169, 169]}, "(ζ, ζ, 0)": {"ζ = 0": [0, 0, 0, 78, 80, 80, 88, 90, 93, 104, 105, 106, 108, 108, 116, 118, 120, 121, 121, 124, 125, 143, 147, 148, 149, 157, 158, 158, 158, 158, 162, 163, 165, 174, 174, 176], "ζ = 1/4*": [41, 46, 64, 77, 77, 80, 84, 87, 92, 97, 99, 100, 101, 105, 109, 112, 120, 122, 122, 130, 136, 148, 148, 152, 153, 154, 155, 155, 158, 159, 161, 165, 166, 171, 172, 172], "ζ = 1/2": [74, 74, 74, 74, 81, 81, 81, 81, 93, 93, 93, 93, 106, 106, 106, 106, 118, 118, 118, 118, 149, 149, 149, 149, 154, 154, 154, 154, 160, 160, 160, 160, 168, 168, 168, 168]}, "(ζ, ζ, ζ)": {"ζ = 0": [0, 0, 0, 78, 80, 80, 88, 90, 93, 104, 105, 106, 108, 108, 116, 118, 120, 121, 121, 124, 125, 143, 147, 148, 149, 157, 158, 158, 158, 158, 162, 163, 165, 174, 174, 176], "ζ = 1/4*": [51, 53, 75, 79, 80, 81, 85, 87, 87, 95, 96, 97, 100, 100, 110, 114, 114, 124, 125, 127, 138, 148, 149, 151, 152, 153, 154, 155, 160, 160, 162, 165, 166, 169, 169, 170], "ζ = 1/2": [81, 81, 81, 81, 86, 86, 86, 86, 92, 92, 92, 92, 97, 97, 97, 97, 124, 124, 124, 124, 142, 142, 142, 142, 151, 151, 151, 151, 161, 161, 161, 161, 168, 168, 168, 168]}}, "density_of_states": {"bin_width_cm-1": 10, "percent_of_modes": [0, 0, 0, 1, 1, 2, 3, 5, 10, 12, 9, 6, 6, 2, 8, 17, 15, 3]}, "mean_frequency_cm-1": 122, "mean_frequency_by_element_cm-1": {"Ni": 147, "Te": 110}, "debye_temperature_of_the_mean_frequency_K": 234, "widest_gap_cm-1": 0, "zero_point_energy_meV_per_atom": 22.7, "vibrational_free_energy_meV_per_atom": {"50 K": 22, "100 K": 17, "200 K": -8, "298 K": -44, "600 K": -198, "1000 K": -463}, "vibrational_entropy_J_per_K_mol_atoms": {"50 K": 4.9, "100 K": 15.3, "200 K": 30.3, "298 K": 39.8, "600 K": 57.0, "1000 K": 69.6}, "isochoric_heat_capacity_J_per_K_mol_atoms": {"50 K": 10.4, "100 K": 19.2, "200 K": 23.3, "298 K": 24.2, "600 K": 24.8, "1000 K": 24.9}, "isochoric_specific_heat_at_298_K_J_per_g_K": 0.231, "mean_on_site_force_constant_N_per_m": {"Ni": 77, "Te": 99}, "rms_displacement_along_one_axis_at_298_K_Å": {"Ni": 0.091, "Te": 0.083}, "rms_displacement_along_one_axis_at_0_K_Å": {"Ni": 0.046, "Te": 0.037}}, "measured": ["Measured on NiTe2 (P-3m1): heat capacity 76.08 J/(mol K) (301.47 K).", "Measured on NiTe2 (P-3m1): heat capacity 75.9 J/(mol K), or 25.3 J/(K·mol of atoms) (298.15 K).", "Measured on NiTe2 (P-3m1): standard entropy 28.76 cal/(mol K) (298 K).", "Measured on NiTe2 (CdI2 type, P-3m1): standard entropy 40.11 J/(K·mol of atoms) (298.15 K, relative to 0 K, zero-point entropy excluded, calorimetry)."], "structure": {"cell": {"a": 6.47}, "sites": [["Ni", "4a", 0, 0, 0], ["Te", "8c", 0.3726, 0.3726, 0.3726]], "relaxed_in": "r²SCAN", "starting_structure": "a calculated one from the Materials Project"}, "ground_state": {"method": "r²SCAN", "program": "dft", "energy_above_hull_meV_per_atom": 63, "magnetic_order": "antiferromagnetic"}, "notes_on_the_results": {"notes": ["The zone's boundary is listed only where a wave doubles the cell. The softest mode there has 83% of its kinetic energy on Te and 17% on Ni, and moves the atoms mostly across the wavevector.", "The spectrum has no gap wider than 6 cm⁻¹.", "It's calculated as a metal, without LO–TO splitting, so if the real crystal has a gap, the top of each band of modes may be too low.", "The forces are those of its calculated antiferromagnetic order at 0 K.", "The remaining notes are on the crystal's structure and ground state.", "The crystal lies 63 meV per atom above another structure of this formula, a measured one (COD 1539163) in space group P-3m1.", "Only some starts reach its moments, and DFT often gives such a metal moments that the real one lacks, so this one's may not be real.", "In its magnetic order, a distortion strains the crystal by up to 0.5%, which is averaged out in the structure that is given."]}, "run_times": {"this_property": ["r²SCAN single point, 49 runs (spin-polarised): from 82 s (12 atoms, 384 k-points) to 12 min (24 atoms, 192 k-points) on 16 vCPUs, summing to 4.8 h.", "phonopy, phonon spectrum and thermal properties from given force constants (12 atoms): 1 s on 4 vCPUs (AMD EPYC).", "phonopy, phonon density of states from given force constants (12 atoms): 2 s on 4 vCPUs (AMD EPYC).", "phonopy, phonon dispersion from given force constants (12 atoms): 2 s on 4 vCPUs (AMD EPYC).", "Together these used 77 vCPU-hours."]}}